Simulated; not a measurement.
{"formula": "Ca3OSe2", "space_group": "C2/c", "property": "band gap under pressure", "method": {"name": "r²SCAN, from cells of slightly less and more volume with the shape and atoms relaxed, at 0 K", "program": "dft", "known_error": "In our tests of r²SCAN on nine mostly stiff crystals without moments, the gap's dE/d ln V was on average 1.0 eV from the measured one and its dE/dP 7 meV per GPa, though a soft crystal's error per GPa can be many times that."}, "notes": ["The remaining notes are on the crystal's structure and ground state.", "The gap in r²SCAN is typically 20 to 30% too narrow, by our tests."], "caution": "Some of these results are doubtful; see the notes after them.", "values": {"gap_slope_with_pressure_meV_per_GPa": null, "gap_slope_with_log_volume_eV": null, "least_direct_gap_slope_with_log_volume_eV": null, "hydrostatic_bulk_modulus_GPa": 49.9}, "structure": {"cell": {"a": 6.369, "b": 12.688, "c": 13.916, "beta": 94.04}, "sites": [["Ca", "4e", 0, 0.0107, 0.25], ["Ca", "4e", 0, 0.4027, 0.25], ["Ca", "8f", 0.1859, 0.3281, 0.8681], ["Ca", "8f", 0.2321, 0.0953, 0.5349], ["O", "8f", 0.2241, 0.4966, 0.8368], ["Se", "8f", 0.2227, 0.207, 0.3464], ["Se", "8f", 0.2384, 0.1042, 0.9258]], "relaxed_in": "r²SCAN", "starting_structure": "a calculated one from the Alexandria database"}, "ground_state": {"method": "r²SCAN", "program": "dft", "energy_above_hull_meV_per_atom": 103, "band_gap_eV": 3.46, "magnetic_order": "none"}, "notes_on_the_results": {"notes": ["With 2% less and more volume (steps of 0.02 in ln V), and the shape and atoms relaxed, the pressure changes by +1.05 and −0.95 GPa, which is a bulk modulus of 49.9 GPa. Each 1% of volume changes a by 0.57%, b by 0.23% and c by 0.20%, and the angles too.", "The r²SCAN gap changes by −37 meV when squeezed and by +13 meV when stretched. Those make no single slope. The squeezed side alone gives a dE/d ln V of 1.84 eV and the stretched side 0.66, and neither counts as a result.", "The least direct gap changes by −37 meV when squeezed and by +13 meV when stretched. Those make no single slope. The squeezed side alone gives a dE/d ln V of 1.84 eV and the stretched side 0.66, and neither counts as a result."]}, "run_times": {"this_property": ["r²SCAN relaxation in a fixed cell, 7 runs (24 atoms, 80 k-points): from 39 s (1 step) to 93 s (4 steps) on 16 vCPUs (Intel Xeon), summing to 7.4 min.", "r²SCAN single point with band energies, 3 runs (24 atoms, 16 k-points, bands at 36 k-points): 22 to 41 s each on 16 vCPUs (Intel Xeon), summing to 91 s.", "Together these used 2.4 vCPU-hours."]}}